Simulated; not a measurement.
{"material": "amorphous SiO₂/largely crystalline HfO₂ with an oxide layer of 50% B and 50% Ce", "family": "dipole layers between amorphous silica and largely crystalline hafnia", "design": {"dopant": "B", "codopant": "Ce", "share": 50}, "added_cations_1e14_per_cm2": {"B": 3.63, "Ce": 3.63}, "method": "Learned potentials made this structure. NEP89 quenched the two films, and PET-MAD relaxed them, and then, with every mass set to 25 u, melted the middle of the stack at 5000 K, held it at 3200 K for 4.5 ps, cooled it to 1400 K in 9 ps and then to 100 K, and relaxed it. r²SCAN at 500 eV (PAW, Γ point, dipole correction) then relaxed it for up to 12 steps, towards 0.12 eV/Å. Atoms tagged 0 stayed where the potentials put them, and those tagged 2 moved as one body. The undoped stacks' and crystalline oxides' values were calculated beforehand in the DFT code, with the same PAW files. A threshold shift is the vacuum step of a blank, which is the same stack with a layer of HfO₂, less this stack's.", "check_against_measurements": "This method missed its check: for six elements, differences between mean shifts were 0.32 V off, where 0.25 was allowed and predicting no change gives 0.44. That supports a large change's direction, and not its size. The other quantities are unchecked. No measured shift was compared for B. No measured shift was compared for Ce.", "limits": "There is no silicon channel, gate metal or fixed charge, and the layer was put at the interface by hand. The potentials have no explicit long-range electrostatics. PET-MAD's energies favour large dipoles more than r²SCAN's do, so it probably exaggerates differences between layers. The slab's free faces can set its gap. The melt's height is fixed by an assumed volume for each oxide, which the added thickness mostly repeats.", "note": "This is one small glass. Its step scatters from glass to glass by 0.6 to 1.2 V, depending on the layer, so only the mean of many is a prediction. A state's shares are as the DFT code divides it among the atoms, and another division would give other shares.", "zero_of_the_shifts": "The blank only adds HfO₂ to HfO₂, which should shift nothing, yet its vacuum step lies 0.26 ± 0.05 V from that of the stack with no layer, for an unknown cause. So the zero of these shifts is unsure by about that much, and those from the blank were mostly more negative than the measured ones.", "threshold_shift_of_all_cells_V": {"mean": -0.518, "standard_error": 0.064, "cells": 124, "mean_from_the_stack_with_no_layer": -0.257}, "r2SCAN": {"vacuum_step_hafnia_less_silica_eV": -1.738, "slab_gap_eV": 0.506, "highest_filled_state_shares": {"O": 0.94, "Si": 0.04, "Hf": 0.0, "B": 0.01, "Ce": 0.0}, "lowest_empty_state_shares": {"O": 0.03, "Si": 0.0, "Hf": 0.0, "B": 0.0, "Ce": 0.97}, "threshold_shift_V": 0.093, "largest_force_left_eV_per_angstrom": 0.088, "dopants": {"B": {"effective_coordination_number": 2.88, "oxygen_bond_angstrom": 1.368, "share_of_its_oxygens_on_Si": 0.36, "share_of_its_oxygens_on_Hf": 0.64}, "Ce": {"effective_coordination_number": 4.81, "oxygen_bond_angstrom": 2.226, "share_of_its_oxygens_on_Si": 0.4, "share_of_its_oxygens_on_Hf": 0.47}}, "Si_O_Si_bridges": 42, "oxygens_on_one_Si": 13, "O_O_bonds": 0}, "structure_from_the_learned_potentials": {"cell_angstrom": [10.5, 10.5, 29.0], "elements": "O O O O O O Si Si Si O O O Si O Si Si Si Si O O O O O Si O O O Si O O Si O O O Si O O O Si O O Si O O O O O Si Si O Si O O O O O Si O O Si O Si O Si Si Si O O Si O O O O Hf Hf O Hf Hf O O Hf O O O Hf O O O O O O O Hf O Hf O O O O O Hf Hf O O O Hf Hf Hf O Hf O Hf O O O Hf O Hf O O O O O Hf O O O O O Hf O O Hf O Hf O O O Hf O O Hf Hf O B B O Ce O Ce O O O O O O Ce O O O B B Ce O O O", "tags": "1100110000001101000110000111010110110110110000010000101110000101010101111222211212222121212221212122212221121111211212122121111222121111111122121111111111111111111111", "positions_angstrom": [[2.236, 4.401, 19.994], [3.148, 4.738, 10.297], [2.245, 6.961, 5.925], [9.739, 0.756, 5.138], [1.474, 0.782, 11.045], [7.638, 0.2, 9.751], [4.377, 3.445, 6.706], [8.325, 4.834, 6.487], [2.793, 5.748, 6.853], [3.972, 4.904, 6.074], [1.731, 2.239, 8.776], [9.006, 8.667, 5.466], [4.889, 1.747, 11.774], [0.958, 8.977, 12.457], [6.05, 4.673, 8.714], [8.705, 0.985, 10.606], [5.438, 9.182, 6.542], [8.047, 7.608, 6.263], [8.058, 1.578, 6.909], [1.066, 3.333, 11.036], [9.524, 10.451, 11.644], [2.16, 9.079, 7.676], [0.265, 2.458, 6.715], [9.608, 6.411, 8.498], [4.755, 3.789, 8.266], [7.084, 3.917, 9.712], [7.701, 7.562, 11.6], [6.235, 10.371, 13.832], [3.973, 8.956, 5.867], [8.19, 2.241, 11.498], [6.451, 1.424, 6.787], [5.825, 3.103, 11.87], [2.332, 4.622, 12.88], [10.213, 9.863, 7.345], [8.647, 6.242, 11.452], [7.924, 4.854, 11.998], [1.187, 9.284, 5.268], [5.412, 5.922, 9.557], [2.573, 3.789, 11.452], [9.506, 5.06, 7.599], [9.242, 6.014, 9.99], [1.554, 4.933, 18.612], [5.422, 9.258, 8.186], [1.712, 4.614, 7.325], [3.032, 2.526, 6.593], [6.487, 8.022, 6.136], [5.645, 2.652, 6.075], [3.784, 6.161, 9.728], [9.346, 2.083, 6.049], [3.34, 6.514, 8.166], [2.411, 8.58, 6.14], [6.914, 4.845, 7.333], [9.898, 6.507, 12.427], [8.411, 7.38, 7.872], [0.497, 9.265, 9.839], [9.894, 1.638, 9.702], [0.905, 2.006, 10.124], [0.404, 7.352, 8.269], [8.251, 6.157, 5.55], [1.647, 2.975, 7.347], [6.047, 0.08, 5.983], [0.56, 9.982, 11.264], [5.942, 1.275, 8.32], [7.244, 3.531, 11.265], [10.173, 9.781, 5.724], [5.98, 10.404, 9.385], [8.738, 3.546, 5.565], [5.065, 0.781, 10.514], [0.667, 8.96, 8.289], [5.825, 6.252, 15.028], [5.078, 4.348, 16.162], [3.426, 2.465, 11.758], [6.113, 9.351, 19.706], [2.048, 4.425, 22.329], [9.046, 4.419, 22.336], [0.297, 0.284, 22.038], [0.302, 7.008, 23.431], [8.62, 5.321, 18.393], [4.698, 9.136, 17.264], [7.3, 5.534, 22.051], [1.783, 0.396, 18.453], [7.3, 0.285, 22.045], [5.551, 5.865, 23.862], [0.281, 3.005, 21.847], [3.798, 1.756, 23.43], [9.652, 5.728, 16.637], [2.047, 0.616, 23.848], [10.308, 8.903, 15.32], [5.545, 3.053, 23.815], [7.306, 0.997, 17.839], [2.057, 8.308, 23.794], [3.816, 8.258, 21.842], [0.293, 1.757, 23.43], [1.323, 6.536, 18.621], [3.807, 7.01, 23.43], [9.239, 2.828, 15.789], [9.052, 8.306, 23.808], [7.136, 6.633, 18.452], [2.053, 5.869, 23.854], [2.04, 3.055, 23.797], [5.552, 9.67, 22.326], [0.381, 8.191, 19.696], [9.048, 0.61, 23.855], [3.801, 0.285, 22.036], [5.557, 8.307, 23.805], [7.203, 2.656, 19.734], [7.58, 8.023, 19.805], [5.551, 4.42, 22.338], [3.19, 3.251, 14.621], [3.908, 2.79, 19.809], [0.096, 1.476, 18.099], [5.534, 0.135, 18.243], [5.543, 0.61, 23.853], [0.093, 4.076, 18.473], [9.364, 6.788, 19.644], [7.296, 1.756, 23.438], [5.514, 1.505, 19.862], [9.048, 9.67, 22.328], [5.167, 0.887, 13.131], [9.055, 5.863, 23.859], [3.806, 3.006, 21.849], [1.831, 9.605, 20.135], [3.804, 5.532, 22.046], [4.732, 7.783, 15.838], [7.364, 0.682, 14.691], [0.701, 6.505, 14.469], [8.79, 1.529, 20.177], [9.039, 3.054, 23.813], [7.294, 3.003, 21.852], [2.05, 9.674, 22.322], [9.156, 9.262, 20.098], [0.298, 5.531, 22.045], [3.74, 2.576, 16.428], [0.819, 9.07, 17.875], [7.358, 2.126, 16.174], [5.354, 1.556, 16.259], [1.991, 4.372, 17.113], [1.888, 1.825, 19.91], [10.379, 2.53, 19.881], [5.564, 4.005, 20.287], [0.296, 8.256, 21.845], [7.304, 7.01, 23.437], [0.523, 2.908, 16.619], [7.306, 8.255, 21.847], [6.876, 8.718, 11.503], [2.114, 3.84, 14.099], [7.105, 9.545, 12.64], [9.254, 8.525, 13.645], [3.688, 1.189, 18.256], [9.238, 5.076, 14.566], [6.092, 8.991, 10.49], [4.168, 3.868, 18.089], [8.332, 6.942, 14.535], [0.862, 3.744, 14.627], [7.081, 4.132, 15.043], [8.847, 4.14, 20.203], [2.134, 7.101, 12.856], [4.218, 6.269, 17.32], [2.947, 7.693, 14.92], [1.974, 1.526, 16.453], [6.028, 4.969, 15.32], [4.491, 4.987, 17.279], [1.019, 7.443, 16.331], [5.521, 9.169, 14.617], [7.532, 3.612, 17.94], [3.279, 7.14, 10.941]]}, "structure_after_r2SCAN": {"cell_angstrom": [10.5, 10.5, 29.0], "elements": "O O O O O O Si Si Si O O O Si O Si Si Si Si O O O O O Si O O O Si O O Si O O O Si O O O Si O O Si O O O O O Si Si O Si O O O O O Si O O Si O Si O Si Si Si O O Si O O O O Hf Hf O Hf Hf O O Hf O O O Hf O O O O O O O Hf O Hf O O O O O Hf Hf O O O Hf Hf Hf O Hf O Hf O O O Hf O Hf O O O O O Hf O O O O O Hf O O Hf O Hf O O O Hf O O Hf Hf O B B O Ce O Ce O O O O O O Ce O O O B B Ce O O O", "tags": "1100110000001101000110000111010110110110110000010000101110000101010101111222211212222121212221212122212221121111211212122121111222121111111122121111111111111111111111", "positions_angstrom": [[2.268, 4.569, 19.794], [3.119, 4.787, 10.212], [2.245, 6.961, 5.925], [9.739, 0.756, 5.138], [1.432, 0.854, 11.048], [7.587, 0.203, 9.802], [4.377, 3.445, 6.706], [8.325, 4.834, 6.487], [2.793, 5.748, 6.853], [3.972, 4.904, 6.074], [1.731, 2.239, 8.776], [9.006, 8.667, 5.466], [4.818, 1.818, 11.721], [0.956, 9.008, 12.41], [6.05, 4.673, 8.714], [8.664, 1.026, 10.603], [5.438, 9.182, 6.542], [8.047, 7.608, 6.263], [8.058, 1.578, 6.909], [1.008, 3.413, 10.975], [9.509, 10.488, 11.626], [2.16, 9.079, 7.676], [0.265, 2.458, 6.715], [9.608, 6.411, 8.498], [4.755, 3.789, 8.266], [7.091, 3.908, 9.693], [7.621, 7.647, 11.568], [6.252, 10.549, 13.777], [3.973, 8.956, 5.867], [8.152, 2.275, 11.514], [6.451, 1.424, 6.787], [5.771, 3.161, 11.838], [2.298, 4.771, 12.746], [10.213, 9.863, 7.345], [8.546, 6.315, 11.424], [7.838, 4.924, 11.964], [1.187, 9.284, 5.268], [5.43, 5.928, 9.563], [2.525, 3.868, 11.363], [9.506, 5.06, 7.599], [9.226, 6.068, 10.004], [1.588, 5.072, 18.408], [5.422, 9.258, 8.186], [1.712, 4.614, 7.325], [3.032, 2.526, 6.593], [6.487, 8.022, 6.136], [5.645, 2.652, 6.075], [3.807, 6.188, 9.7], [9.346, 2.083, 6.049], [3.34, 6.514, 8.166], [2.411, 8.58, 6.14], [6.914, 4.845, 7.333], [9.753, 6.59, 12.452], [8.411, 7.38, 7.872], [0.494, 9.304, 9.828], [9.844, 1.683, 9.689], [0.86, 2.055, 10.1], [0.404, 7.352, 8.269], [8.251, 6.157, 5.55], [1.647, 2.975, 7.347], [6.047, 0.08, 5.983], [0.55, 10.033, 11.24], [5.942, 1.275, 8.32], [7.205, 3.564, 11.255], [10.173, 9.781, 5.724], [5.926, 10.426, 9.38], [8.738, 3.546, 5.565], [4.994, 0.843, 10.476], [0.667, 8.96, 8.289], [5.757, 6.452, 14.772], [5.117, 4.529, 15.97], [3.362, 2.546, 11.703], [6.168, 9.531, 19.451], [2.064, 4.602, 22.143], [9.061, 4.596, 22.149], [0.312, 0.46, 21.851], [0.318, 7.185, 23.244], [8.66, 5.499, 18.221], [4.499, 9.36, 17.173], [7.315, 5.711, 21.864], [1.818, 0.569, 18.287], [7.315, 0.462, 21.858], [5.567, 6.042, 23.675], [0.297, 3.182, 21.66], [3.814, 1.932, 23.244], [9.742, 5.859, 16.477], [2.062, 0.792, 23.661], [10.326, 9.071, 15.168], [5.561, 3.23, 23.628], [7.308, 1.204, 17.659], [2.072, 8.485, 23.607], [3.831, 8.434, 21.655], [0.308, 1.934, 23.243], [1.354, 6.68, 18.385], [3.822, 7.188, 23.243], [9.23, 3.021, 15.604], [9.068, 8.483, 23.621], [7.221, 6.859, 18.192], [2.068, 6.046, 23.667], [2.056, 3.232, 23.61], [5.568, 9.847, 22.139], [0.399, 8.346, 19.543], [9.064, 0.787, 23.669], [3.817, 0.462, 21.849], [5.572, 8.484, 23.619], [7.218, 2.826, 19.554], [7.609, 8.212, 19.612], [5.567, 4.596, 22.152], [3.199, 3.427, 14.458], [3.936, 2.978, 19.634], [0.112, 1.62, 17.929], [5.52, 0.349, 18.053], [5.559, 0.787, 23.666], [0.123, 4.234, 18.294], [9.407, 6.937, 19.484], [7.311, 1.934, 23.251], [5.53, 1.66, 19.684], [9.063, 9.846, 22.142], [5.094, 0.954, 13.08], [9.07, 6.04, 23.673], [3.822, 3.183, 21.662], [1.845, 9.768, 19.948], [3.819, 5.709, 21.859], [4.746, 7.974, 15.787], [7.4, 0.914, 14.529], [0.837, 6.621, 14.312], [8.805, 1.7, 20.0], [9.055, 3.23, 23.626], [7.31, 3.18, 21.666], [2.066, 9.851, 22.135], [9.191, 9.429, 19.893], [0.314, 5.708, 21.858], [3.731, 2.76, 16.271], [0.826, 9.222, 17.706], [7.336, 2.368, 16.035], [5.354, 1.739, 16.09], [2.054, 4.444, 16.942], [1.897, 1.979, 19.737], [10.396, 2.688, 19.71], [5.59, 4.169, 20.1], [0.312, 8.433, 21.658], [7.32, 7.187, 23.25], [0.518, 3.035, 16.455], [7.321, 8.432, 21.66], [6.798, 8.804, 11.487], [2.106, 3.994, 13.966], [7.077, 9.661, 12.583], [9.168, 8.682, 13.542], [3.692, 1.428, 18.079], [9.262, 5.224, 14.438], [5.955, 9.041, 10.518], [4.25, 4.052, 17.922], [8.365, 7.141, 14.575], [0.859, 3.891, 14.486], [7.107, 4.382, 14.841], [8.854, 4.308, 19.999], [2.24, 7.218, 12.829], [4.313, 6.44, 17.193], [2.991, 7.901, 14.83], [1.98, 1.678, 16.26], [6.022, 5.189, 15.102], [4.575, 5.152, 17.118], [1.015, 7.66, 16.204], [5.654, 9.359, 14.665], [7.537, 3.815, 17.744], [3.319, 7.182, 10.919]]}, "run_times": ["melt and quench of 2 cells with the learned potential PET-MAD, 64 runs (166 atoms): 3,548 to 6,232 s each on 4 vCPUs (AMD EPYC, Intel Xeon).", "r²SCAN relaxation, 127 runs (166 atoms): 503 to 9,206 s each on 16 vCPUs (AMD EPYC, Intel Xeon).", "HSE06 single point, 4 runs (166 atoms): 653 to 1,732 s each on 16 vCPUs (AMD EPYC, Intel Xeon)."]}